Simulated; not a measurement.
{"series": "Hf0.5Zr0.5O2 with 2n B on cation sites and n anion vacancies, in a cell of 32 formula units, stress-free", "what_changes": "the number n", "about": "These values are gathered from the members' own records, and the series may have further members that aren't given here. A pair of members is compared in the methods that have both. The methods disagree on it if two put it in opposite orders, each by more than any stated margin, and it's otherwise too close to tell if one is within that margin. Signs are counted likewise. A percentage is null where the mean size is within the margin. Agreement between methods doesn't show that they're right.", "quantities": [{"quantity": "the monoclinic (P2₁/c) phase's energy over the polar phase's, in meV per formula unit", "methods_and_checks": ["DFT, from structures that the learned potential PET-MAD proposed. Each semilocal functional has its own relaxations, and any other method is a single point on those of r²SCAN+rVV10. The nearest checks against measurements follow, for r²SCAN+rVV10. The tetragonal phase's energy over the monoclinic's at 0 K, against the heats of that change in hot HfO2 and ZrO2: 28% too high on 2 values (mark 30%); the change is 98% off. This missed our marks. Whether the dopants with which one lab found a high remanent polarisation (Y, La, Sr, Ba, Nd, Sm and Er) favour polar over monoclinic HfO2, at 6.25%, more than those with a low one (Al, Ga, In, Mg, Co and Ni): 42 of 42 pairs go the right way. This met our marks. The order within either group wasn't tested. Which way HfO2's phases move with more Y, Sr, Ba, Mg or Ce, against experiment: 5 of 6 go the right way. This met our marks. The wrong one is Mg's."], "members": [{"member": "n = 0 (Hf16Zr16O64)", "r²SCAN+rVV10": -38.9, "r²SCAN": -55.7, "PBEsol": -56.4, "LDA": -44.2, "HSE06": -65.6}, {"member": "n = 1 (Hf15Zr15B2O63)", "r²SCAN+rVV10": -41.8, "r²SCAN": -57.2, "PBEsol": -56.2, "LDA": -44.6, "HSE06": -69.4}, {"member": "n = 2 (Hf14Zr14B4O62)", "PBEsol": -65.5, "LDA": -54.7, "HSE06": -79.3}, {"member": "n = 3 (Hf13Zr13B6O61)", "note": "No value, as the polar phase relaxed to a structure nearer to the tetragonal phase."}]}, {"quantity": "the tetragonal (P4₂/nmc) phase's energy over the polar phase's, in meV per formula unit", "methods_and_checks": ["DFT, from structures that the learned potential PET-MAD proposed. Each semilocal functional has its own relaxations, and any other method is a single point on those of r²SCAN+rVV10. The nearest checks against measurements follow, for r²SCAN+rVV10. The tetragonal phase's energy over the monoclinic's at 0 K, against the heats of that change in hot HfO2 and ZrO2: 28% too high on 2 values (mark 30%); the change is 98% off. This missed our marks. Whether the dopants with which one lab found a high remanent polarisation (Y, La, Sr, Ba, Nd, Sm and Er) favour polar over monoclinic HfO2, at 6.25%, more than those with a low one (Al, Ga, In, Mg, Co and Ni): 42 of 42 pairs go the right way. This met our marks. The order within either group wasn't tested. Which way HfO2's phases move with more Y, Sr, Ba, Mg or Ce, against experiment: 5 of 6 go the right way. This met our marks. The wrong one is Mg's."], "members": [{"member": "n = 0 (Hf16Zr16O64)", "r²SCAN+rVV10": 53.9, "r²SCAN": 56.4, "PBEsol": 50.5, "LDA": 39.2, "HSE06": 54.2}, {"member": "n = 1 (Hf15Zr15B2O63)", "note": "Its own record lists a doubt. The cell that is listed as tetragonal is so only on average. It has distorted with the cell's own period, and only 27% of the Hf and Zr that could have eight bonds keep them. An undistorted tetragonal phase would lie higher.", "r²SCAN+rVV10": -10.1, "r²SCAN": -6.3, "PBEsol": -7.7, "LDA": -14.9, "HSE06": -8.7}, {"member": "n = 2 (Hf14Zr14B4O62)", "note": "A cell that was begun as the Pbcn phase ended nearest to the tetragonal one, 46.9 meV per formula unit lower in r²SCAN+rVV10, and isn't counted. Its own record lists a doubt. The cell that is listed as tetragonal is so only on average. It has distorted with the cell's own period, and only 19% of the Hf and Zr that could have eight bonds keep them. An undistorted tetragonal phase would lie higher. In PBEsol, the tetragonal phase distorted past our own limits for counting it as that phase.", "r²SCAN": 79.2, "LDA": 51.4, "HSE06": 90.5}, {"member": "n = 3 (Hf13Zr13B6O61)", "note": "No value, as the polar phase relaxed to a structure nearer to the tetragonal phase."}]}, {"quantity": "the polar phase's gap, in eV", "methods_and_checks": ["DFT, from structures that the learned potential PET-MAD proposed. Each semilocal functional has its own relaxations, and any other method is a single point on those of r²SCAN+rVV10. The gap counts a defect's level. The nearest checks against measurements follow. The HSE06 gap, against a film of Hf0.5Zr0.5O2: 6% too high on 1 value (mark 10%). This met our marks."], "members": [{"member": "n = 0 (Hf16Zr16O64)", "r²SCAN+rVV10": 4.58, "r²SCAN": 4.58, "PBEsol": 4.03, "LDA": 4.05, "HSE06": 5.72}, {"member": "n = 1 (Hf15Zr15B2O63)", "r²SCAN+rVV10": 4.24, "r²SCAN": 4.25, "PBEsol": 3.73, "LDA": 3.71, "HSE06": 5.36}, {"member": "n = 2 (Hf14Zr14B4O62)", "r²SCAN+rVV10": 4.05, "r²SCAN": 4.12, "PBEsol": 3.58, "LDA": 3.56, "HSE06": 5.17}, {"member": "n = 3 (Hf13Zr13B6O61)", "note": "No value, as the polar phase relaxed to a structure nearer to the tetragonal phase."}], "agreement": {"margin": 0.03, "all methods": {"on_each_member's_sign": {"agree": 3, "disagree": 0}, "on_each_pair's_order": {"agree": 3, "disagree": 0}}, "r²SCAN against r²SCAN+rVV10": {"on_each_member's_sign": {"agree": 3, "disagree": 0}, "on_each_pair's_order": {"agree": 3, "disagree": 0}, "mean_difference": 0.0267, "mean_absolute_difference_as_percent_of_the_mean_size": 0.6, "mean_absolute_difference_in_changes_between_members_as_percent_of_their_mean_size": 13.2}, "PBEsol against r²SCAN+rVV10": {"on_each_member's_sign": {"agree": 3, "disagree": 0}, "on_each_pair's_order": {"agree": 3, "disagree": 0}, "mean_difference": -0.51, "mean_absolute_difference_as_percent_of_the_mean_size": 11.9, "mean_absolute_difference_in_changes_between_members_as_percent_of_their_mean_size": 15.1}, "LDA against r²SCAN+rVV10": {"on_each_member's_sign": {"agree": 3, "disagree": 0}, "on_each_pair's_order": {"agree": 3, "disagree": 0}, "mean_difference": -0.517, "mean_absolute_difference_as_percent_of_the_mean_size": 12.0, "mean_absolute_difference_in_changes_between_members_as_percent_of_their_mean_size": 7.5}, "HSE06 against r²SCAN+rVV10": {"on_each_member's_sign": {"agree": 3, "disagree": 0}, "on_each_pair's_order": {"agree": 3, "disagree": 0}, "mean_difference": 1.13, "mean_absolute_difference_as_percent_of_the_mean_size": 26.3, "mean_absolute_difference_in_changes_between_members_as_percent_of_their_mean_size": 3.8}}}, {"quantity": "the barrier to uniform reversal by the tetragonal structure, in meV per formula unit", "methods_and_checks": ["DFT, from structures that the learned potential PET-MAD proposed. Each semilocal functional has its own relaxations, and any other method is a single point on those of r²SCAN+rVV10. A barrier is its top over the starting state, so it leaves out the larger climb from any lower structure on the way. Barriers have no measured values. The nearest checks against measurements follow, for r²SCAN+rVV10. The steepest slope of a uniform reversal's energy against its polarisation, on the route where it's least, against the coercive fields along c of (111) HfO2 films with Ce, Y or Zr: 7.7 times as large on 5 values (mark 50%). This missed our marks. Films switch by nuclei and moving walls."], "members": [{"member": "n = 0 (Hf16Zr16O64)", "r²SCAN+rVV10": 62.2, "r²SCAN": 61.1, "PBEsol": 59.2, "LDA": 56.9, "HSE06": 59.4}, {"member": "n = 1 (Hf15Zr15B2O63)", "r²SCAN+rVV10": 93.1, "r²SCAN": 91.0, "PBEsol": 87.8, "LDA": 85.8, "HSE06": 89.4}, {"member": "n = 2 (Hf14Zr14B4O62)", "r²SCAN+rVV10": 101.2, "r²SCAN": 100.7, "PBEsol": 98.4, "LDA": 93.9, "HSE06": 102.6}, {"member": "n = 3 (Hf13Zr13B6O61)", "note": "No value, as the polar phase relaxed to a structure nearer to the tetragonal phase."}], "agreement": {"margin": 2.0, "all methods": {"on_each_member's_sign": {"agree": 3, "disagree": 0}, "on_each_pair's_order": {"agree": 3, "disagree": 0}}, "r²SCAN against r²SCAN+rVV10": {"on_each_member's_sign": {"agree": 3, "disagree": 0}, "on_each_pair's_order": {"agree": 3, "disagree": 0}, "mean_difference": -1.23, "mean_absolute_difference_as_percent_of_the_mean_size": 1.4, "mean_absolute_difference_in_changes_between_members_as_percent_of_their_mean_size": 4.1}, "PBEsol against r²SCAN+rVV10": {"on_each_member's_sign": {"agree": 3, "disagree": 0}, "on_each_pair's_order": {"agree": 3, "disagree": 0}, "mean_difference": -3.7, "mean_absolute_difference_as_percent_of_the_mean_size": 4.3, "mean_absolute_difference_in_changes_between_members_as_percent_of_their_mean_size": 6.4}, "LDA against r²SCAN+rVV10": {"on_each_member's_sign": {"agree": 3, "disagree": 0}, "on_each_pair's_order": {"agree": 3, "disagree": 0}, "mean_difference": -6.63, "mean_absolute_difference_as_percent_of_the_mean_size": 7.8, "mean_absolute_difference_in_changes_between_members_as_percent_of_their_mean_size": 5.1}, "HSE06 against r²SCAN+rVV10": {"on_each_member's_sign": {"agree": 3, "disagree": 0}, "on_each_pair's_order": {"agree": 3, "disagree": 0}, "mean_difference": -1.7, "mean_absolute_difference_as_percent_of_the_mean_size": 3.1, "mean_absolute_difference_in_changes_between_members_as_percent_of_their_mean_size": 13.1}}}, {"quantity": "the barrier to uniform reversal across the cation planes, in meV per formula unit", "methods_and_checks": ["DFT, from structures that the learned potential PET-MAD proposed. Each semilocal functional has its own relaxations, and any other method is a single point on those of r²SCAN+rVV10. A barrier is its top over the starting state, so it leaves out the larger climb from any lower structure on the way. Barriers have no measured values. The nearest checks against measurements follow, for r²SCAN+rVV10. The steepest slope of a uniform reversal's energy against its polarisation, on the route where it's least, against the coercive fields along c of (111) HfO2 films with Ce, Y or Zr: 7.7 times as large on 5 values (mark 50%). This missed our marks. Films switch by nuclei and moving walls."], "members": [{"member": "n = 0 (Hf16Zr16O64)", "r²SCAN+rVV10": 148.2, "r²SCAN": 161.8, "PBEsol": 152.4, "LDA": 148.3, "HSE06": 181.5}, {"member": "n = 1 (Hf15Zr15B2O63)", "r²SCAN+rVV10": 227.8, "r²SCAN": 235.9, "PBEsol": 204.9, "LDA": 237.1, "HSE06": 257.6}, {"member": "n = 2 (Hf14Zr14B4O62)", "note": "Its own record lists a doubt. In PBEsol the band across the cation planes settled on another way than in r²SCAN+rVV10, so its top (182.5 meV per formula unit) isn't counted as this route's barrier.", "r²SCAN+rVV10": 221.3, "r²SCAN": 228.7, "LDA": 228.7, "HSE06": 246.4}, {"member": "n = 3 (Hf13Zr13B6O61)", "note": "No value, as the polar phase relaxed to a structure nearer to the tetragonal phase."}], "agreement": {"margin": 2.0, "all methods": {"on_each_member's_sign": {"agree": 3, "disagree": 0}, "on_each_pair's_order": {"agree": 3, "disagree": 0}}, "r²SCAN against r²SCAN+rVV10": {"on_each_member's_sign": {"agree": 3, "disagree": 0}, "on_each_pair's_order": {"agree": 3, "disagree": 0}, "mean_difference": 9.7, "mean_absolute_difference_as_percent_of_the_mean_size": 4.9, "mean_absolute_difference_in_changes_between_members_as_percent_of_their_mean_size": 7.8}, "LDA against r²SCAN+rVV10": {"on_each_member's_sign": {"agree": 3, "disagree": 0}, "on_each_pair's_order": {"agree": 3, "disagree": 0}, "mean_difference": 5.6, "mean_absolute_difference_as_percent_of_the_mean_size": 2.8, "mean_absolute_difference_in_changes_between_members_as_percent_of_their_mean_size": 11.6}, "HSE06 against r²SCAN+rVV10": {"on_each_member's_sign": {"agree": 3, "disagree": 0}, "on_each_pair's_order": {"agree": 3, "disagree": 0}, "mean_difference": 29.4, "mean_absolute_difference_as_percent_of_the_mean_size": 14.8, "mean_absolute_difference_in_changes_between_members_as_percent_of_their_mean_size": 10.3}, "PBEsol against r²SCAN+rVV10": {"on_each_member's_sign": {"agree": 2, "disagree": 0}, "on_each_pair's_order": {"agree": 1, "disagree": 0}, "mean_difference": -9.35, "mean_absolute_difference_as_percent_of_the_mean_size": 7.2, "mean_absolute_difference_in_changes_between_members_as_percent_of_their_mean_size": 34.0}}}, {"quantity": "the barrier on the lowest free path found, in meV per formula unit", "methods_and_checks": ["DFT, from structures that the learned potential PET-MAD proposed. Each semilocal functional has its own relaxations, and any other method is a single point on those of r²SCAN+rVV10. A barrier is its top over the starting state, so it leaves out the larger climb from any lower structure on the way. On a free path the rows of atoms needn't reverse in step, so its barrier depends on the cell's size. The main method is r²SCAN+rVV10. The other methods have only the saddle that is highest in the main one. Barriers have no measured values. The nearest checks against measurements follow, for r²SCAN+rVV10. The steepest slope of a uniform reversal's energy against its polarisation, on the route where it's least, against the coercive fields along c of (111) HfO2 films with Ce, Y or Zr: 7.7 times as large on 5 values (mark 50%). This missed our marks. Films switch by nuclei and moving walls."], "members": [{"member": "n = 0 (Hf16Zr16O64)", "r²SCAN+rVV10": 56.8, "r²SCAN": 61.4, "PBEsol": 56.3, "LDA": 55.9}, {"member": "n = 1 (Hf15Zr15B2O63)", "note": "Not every route had a reversed state to search towards.", "r²SCAN+rVV10": 69.3, "r²SCAN": 67.0, "PBEsol": 66.8, "LDA": 69.8, "HSE06": 65.9}, {"member": "n = 2 (Hf14Zr14B4O62)", "note": "Not every route had a reversed state to search towards.", "r²SCAN+rVV10": 64.7, "r²SCAN": 62.9, "PBEsol": 61.7, "LDA": 62.5, "HSE06": 63.4}, {"member": "n = 3 (Hf13Zr13B6O61)", "note": "No value, as the polar phase relaxed to a structure nearer to the tetragonal phase."}]}, {"quantity": "the polarisation that reverses by the tetragonal structure, in μC/cm²", "methods_and_checks": ["DFT, from structures that the learned potential PET-MAD proposed. Each semilocal functional has its own relaxations, and any other method is a single point on those of r²SCAN+rVV10. The nearest checks against measurements follow, for r²SCAN+rVV10. The polarisation by the tetragonal route, against spontaneous ones inferred from Y-doped HfO2 films: 12% off on 3 values (mark 20%). This met our marks. That polarisation, against √3 times the remanent one of (111) HfO2 films with Ce, Y or Zr: 2.1 times as large on 5 values (mark 20%); the changes are 46% off; 2 of 2 go the right way. This missed our marks. A remanent value counts only the part of a film that is polar and switches."], "members": [{"member": "n = 0 (Hf16Zr16O64)", "r²SCAN+rVV10": 53.8, "r²SCAN": 52.0, "PBEsol": 54.5, "LDA": 56.7}, {"member": "n = 1 (Hf15Zr15B2O63)", "r²SCAN+rVV10": 45.9, "r²SCAN": 44.3, "PBEsol": 46.3, "LDA": 47.9}, {"member": "n = 2 (Hf14Zr14B4O62)", "r²SCAN+rVV10": 41.1, "r²SCAN": 39.1, "PBEsol": 41.0, "LDA": 41.7}, {"member": "n = 3 (Hf13Zr13B6O61)", "note": "No value, as the polar phase relaxed to a structure nearer to the tetragonal phase."}], "agreement": {"margin": 0.3, "all methods": {"on_each_member's_sign": {"agree": 3, "disagree": 0}, "on_each_pair's_order": {"agree": 3, "disagree": 0}}, "r²SCAN against r²SCAN+rVV10": {"on_each_member's_sign": {"agree": 3, "disagree": 0}, "on_each_pair's_order": {"agree": 3, "disagree": 0}, "mean_difference": -1.8, "mean_absolute_difference_as_percent_of_the_mean_size": 3.8, "mean_absolute_difference_in_changes_between_members_as_percent_of_their_mean_size": 3.1}, "PBEsol against r²SCAN+rVV10": {"on_each_member's_sign": {"agree": 3, "disagree": 0}, "on_each_pair's_order": {"agree": 3, "disagree": 0}, "mean_difference": 0.333, "mean_absolute_difference_as_percent_of_the_mean_size": 0.9, "mean_absolute_difference_in_changes_between_members_as_percent_of_their_mean_size": 6.3}, "LDA against r²SCAN+rVV10": {"on_each_member's_sign": {"agree": 3, "disagree": 0}, "on_each_pair's_order": {"agree": 3, "disagree": 0}, "mean_difference": 1.83, "mean_absolute_difference_as_percent_of_the_mean_size": 3.9, "mean_absolute_difference_in_changes_between_members_as_percent_of_their_mean_size": 18.1}}}, {"quantity": "the polarisation that reverses across the cation planes, in μC/cm²", "methods_and_checks": ["DFT, from structures that the learned potential PET-MAD proposed. Each semilocal functional has its own relaxations, and any other method is a single point on those of r²SCAN+rVV10. The nearest checks against measurements follow, for r²SCAN+rVV10. The polarisation by the tetragonal route, against spontaneous ones inferred from Y-doped HfO2 films: 12% off on 3 values (mark 20%). This met our marks. That polarisation, against √3 times the remanent one of (111) HfO2 films with Ce, Y or Zr: 2.1 times as large on 5 values (mark 20%); the changes are 46% off; 2 of 2 go the right way. This missed our marks. A remanent value counts only the part of a film that is polar and switches."], "members": [{"member": "n = 0 (Hf16Zr16O64)", "r²SCAN+rVV10": 67.3, "r²SCAN": 68.5, "PBEsol": 67.0, "LDA": 66.7}, {"member": "n = 1 (Hf15Zr15B2O63)", "r²SCAN+rVV10": 74.8, "r²SCAN": 75.9, "PBEsol": 74.9, "LDA": 75.1}, {"member": "n = 2 (Hf14Zr14B4O62)", "r²SCAN+rVV10": 79.1, "r²SCAN": 79.8, "PBEsol": 79.0, "LDA": 79.7}, {"member": "n = 3 (Hf13Zr13B6O61)", "note": "No value, as the polar phase relaxed to a structure nearer to the tetragonal phase."}], "agreement": {"margin": 0.3, "all methods": {"on_each_member's_sign": {"agree": 3, "disagree": 0}, "on_each_pair's_order": {"agree": 3, "disagree": 0}}, "r²SCAN against r²SCAN+rVV10": {"on_each_member's_sign": {"agree": 3, "disagree": 0}, "on_each_pair's_order": {"agree": 3, "disagree": 0}, "mean_difference": 1.0, "mean_absolute_difference_as_percent_of_the_mean_size": 1.4, "mean_absolute_difference_in_changes_between_members_as_percent_of_their_mean_size": 4.2}, "PBEsol against r²SCAN+rVV10": {"on_each_member's_sign": {"agree": 3, "disagree": 0}, "on_each_pair's_order": {"agree": 3, "disagree": 0}, "mean_difference": -0.1, "mean_absolute_difference_as_percent_of_the_mean_size": 0.2, "mean_absolute_difference_in_changes_between_members_as_percent_of_their_mean_size": 3.4}, "LDA against r²SCAN+rVV10": {"on_each_member's_sign": {"agree": 3, "disagree": 0}, "on_each_pair's_order": {"agree": 3, "disagree": 0}, "mean_difference": 0.1, "mean_absolute_difference_as_percent_of_the_mean_size": 0.7, "mean_absolute_difference_in_changes_between_members_as_percent_of_their_mean_size": 10.2}}}]}